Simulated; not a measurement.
{"formula": "U3Fe2C5", "space_group": "I4/mmm", "property": "phonon-limited electrical resistivity", "method": {"name": "An attempt at harmonic phonons and their coupling to each spin's electrons by linear response in PBEsol, without spin–orbit coupling", "program": "dft", "known_error": "It leaves out magnons and disorder of the spins, and in our tests it gave 0.24 to 0.79 times the measured resistivities of seven magnets that are ordered at 300 K, and Fe's current a polarisation of 21%, against 77% measured in a film (arXiv:2412.20531), but no crystal in those tests has f electrons among its bands."}, "notes": ["It's in PBEsol since we don't run r²SCAN's linear response on magnets.", "The remaining notes are on the crystal's structure and ground state.", "r²SCAN puts the magnetic metals Cr, Fe and Co too low in energy beside many of their compounds, so one that has been made can seem unstable, most of all where that element is among its competing phases.", "A partly filled 5f shell has several states in r²SCAN, and a calculation can end in one that is up to 0.1 eV per atom above the lowest, with another gap and another ranking of the magnetic orders. In our tests, r²SCAN's volumes for metals with moments on uranium ran from 4% too small to 7% too large. In our tests against measurement, r²SCAN bound uranium's carbides too weakly, by 0.05 to 0.3 eV per atom, and most where they have least carbon.", "DFT can miss strong correlation in the 5f bands of uranium, so the real states at the Fermi level may be quite different.", "r²SCAN can give a metal moments that are too large, or that the real one lacks, and can choose the wrong order."], "caution": "The crystal's structure or ground state is in some doubt; see the notes after the results.", "structure": {"cell": {"a": 3.49, "c": 20.432}, "sites": [["U", "2a", 0, 0, 0], ["U", "4e", 0, 0, 0.3716], ["Fe", "4d", 0, 0.5, 0.25], ["C", "2b", 0, 0, 0.5], ["C", "4e", 0, 0, 0.1143], ["C", "4e", 0, 0, 0.1855]], "relaxed_in": "r²SCAN", "starting_structure": "a calculated one from the Open Quantum Materials Database"}, "values": {"resistivity_300K_microohm_cm": null}, "ground_state": {"method": "r²SCAN", "program": "dft", "energy_above_hull_meV_per_atom": 43, "magnetic_order": "ferrimagnetic", "kind_of_order_is_decided_in_this_method": false}, "notes_on_the_results": {"notes": ["No value is given. PBEsol loses its moments, so the response would be of another state than the ground state's. Either state may be the real one. PBEsol treats the f electrons of U as ordinary band electrons, which is wrong where they are nearly localised.", "The remaining notes are on the crystal's structure and ground state.", "The ground state's moments on uranium are the spins alone, without the orbital moments that spin–orbit coupling brings. The real moments on uranium, and their order, may be quite different, and in many such metals they vanish.", "The magnetic order is undecided, since the lowest states are too close to rank with confidence."]}, "run_times": {"this_property": ["PBEsol single point, 3 runs (10 atoms): from 20 s (100 k-points, spin-polarised) to 30 s (800 k-points, spin-polarised) on 4 vCPUs (Intel Xeon), summing to 71 s.", "PBEsol relaxation (10 atoms, 324 k-points, spin-polarised, 11 steps): 67 s on 16 vCPUs (Intel Xeon).", "Together these used 23 vCPU-minutes."]}}